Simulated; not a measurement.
{"material": "amorphous Sb₁₅Te₇₅Se₁₀", "family": "selector and phase-change alloys", "design": {"base": "Te", "second": "Sb", "second_percent": 15, "third": "Se", "third_percent": 10, "fourth": null, "fourth_percent": 0}, "nominal_atomic_percent": {"Sb": 15.0, "Se": 10.0, "Te": 75.0}, "method": "One cell of this glass, which learned potentials quenched from the melt and DFT then relaxed. One cell's values scatter about the glass's. The melts were cooled under a load, which was chosen to bring six trial glasses near their measured densities. So fast a quench leaves more disorder than a real glass has, and the composition may really crystallise or unmix. VASP then calculated the cells in r²SCAN+rVV10 at one k-point, without spin. A cell counts as relaxed if no force is over 0.15 eV/Å. A learned potential proposes how the ions follow a strain or a field, and directions in which it slides are pinned. That can leave one cell's modulus a fifth too high. The moduli are Voigt's averages, an upper bound. Neighbours are counted within 0.4 Å of the sum of their covalent radii but not across four-membered rings, and their means are over the atoms. The mean bond length averages each kind of bond's median. The formation energy is from the elements' crystals and molecules, whose runs had their own cutoff and k-meshes, with no correction. The electrons' responses are plain r²SCAN's. The spectrum is of independent electrons on a finer mesh, with the empty bands raised by HSE06's shift. Tauc's line is fitted where α is 100,000 to 400,000 per cm. The index is at 1550 nm, from that spectrum alone. The index leaves out the defects' absorption, below the Tauc gap or under 0.25 eV in r²SCAN. A nearly gapless cell's index can be a fifth from the others'.", "check_against_measurements": {"summary": "Against measurements on chalcogenide films and glasses, this method's mean error, and its root-mean-square error in a change, were: density 3% low and 4% (32 cases, and 1 with no value); Young's modulus 14% low and 20% (32 cases); index 7% high and 11% (18 cases); dielectric constant κ 4% high and 24% (8 cases, and 2 with no value); Tauc gap 22% low and 29% (27 cases). Over amorphous materials of all sorts, they were 1% high and 2% for 50 bond lengths, and 1% high and 13% for 53 coordination numbers. Between like materials the Tauc gap did no better than predicting no change. There were too few cases to judge dielectric constant κ. No formation energy or thermal conductivity was compared.", "properties": {"density": {"bar": "met", "least_change_taken_as_resolved": "10%"}, "Young's modulus": {"bar": "missed, with an error in a change of 20%, against a bar of 13% and 44% for predicting no change", "least_change_taken_as_resolved": "22%"}, "refractive index": {"bar": "missed, with an error in a change of 11%, against a bar of 3.5% and 22% for predicting no change", "least_change_taken_as_resolved": "13%"}, "mean bond length": {"bar": "missed, with an error in a change of 2.7% among films, against a bar of 2% and 22% for predicting no change", "least_change_taken_as_resolved": "4%"}, "mean coordination number": {"bar": "missed, with an error in a change of 13% (15% among films), against a bar of 10% and 69% for predicting no change", "least_change_taken_as_resolved": "17%"}}, "failed": {"Tauc gap, between like materials": "an error in a change of 29%, against a bar of 9% and 24% for predicting no change"}}, "atoms_in_the_cell": {"Sb": 16, "Se": 10, "Te": 77}, "density_g_per_cm3": 5.778, "youngs_modulus_gpa": 21.636, "mean_coordination": 2.466, "mean_bond_length_angstrom": 2.866, "formation_energy_ev_per_atom": 0.051, "bulk_modulus_gpa": 16.067, "shear_modulus_gpa": 8.481, "failures": [], "structure_from_the_learned_potential": {"cubic_cell_side_angstrom": 15.138, "positions_angstrom": {"Sb": [[8.963, 12.658, 9.152], [10.865, 0.055, 0.029], [14.465, 2.998, 0.696], [4.449, 14.053, 1.784], [10.521, 4.06, 0.454], [12.197, 10.733, 6.394], [7.083, 1.754, 0.494], [5.095, 7.941, 3.504], [3.077, 2.522, 0.474], [1.334, 11.882, 3.041], [6.72, 4.671, 7.473], [13.572, 6.788, 14.961], [5.926, 5.711, 14.45], [12.017, 0.481, 10.836], [7.082, 7.219, 10.719], [12.671, 14.134, 4.593]], "Se": [[14.337, 12.483, 5.603], [8.876, 5.425, 8.798], [4.923, 1.532, 2.291], [2.543, 14.223, 3.638], [2.445, 4.895, 4.666], [9.524, 2.183, 14.014], [11.137, 7.567, 0.909], [2.976, 11.517, 1.029], [1.152, 2.224, 2.411], [14.343, 5.307, 1.88]], "Te": [[10.92, 10.304, 2.957], [0.652, 8.594, 2.726], [8.571, 14.382, 1.971], [14.192, 13.059, 13.821], [6.555, 1.538, 5.127], [0.456, 11.759, 10.947], [9.07, 1.694, 3.708], [0.179, 1.521, 5.562], [0.307, 8.577, 11.176], [4.184, 13.872, 6.163], [10.303, 12.447, 4.766], [3.429, 2.146, 10.415], [6.627, 7.244, 6.055], [5.417, 3.061, 13.542], [2.818, 14.922, 14.609], [6.75, 14.334, 14.37], [1.087, 3.279, 13.487], [14.837, 2.109, 10.126], [12.766, 13.305, 1.892], [5.858, 4.612, 10.155], [7.936, 1.363, 10.987], [3.026, 4.913, 7.172], [10.921, 6.028, 7.269], [5.54, 9.177, 7.902], [13.379, 8.185, 4.33], [8.983, 4.4, 4.803], [4.426, 11.317, 9.942], [9.729, 14.87, 7.562], [3.38, 8.754, 1.135], [3.073, 5.719, 0.927], [5.682, 14.884, 11.803], [9.751, 9.115, 7.119], [5.625, 10.992, 3.675], [13.724, 8.756, 8.345], [12.847, 8.612, 12.33], [7.374, 1.317, 7.933], [7.05, 11.416, 11.972], [7.804, 11.154, 6.994], [7.464, 8.07, 1.678], [2.61, 1.804, 7.726], [2.908, 10.859, 5.325], [12.45, 4.598, 13.55], [8.446, 5.902, 12.844], [11.743, 1.923, 2.019], [11.783, 12.467, 8.628], [1.375, 6.118, 13.702], [4.55, 8.042, 11.888], [4.788, 4.942, 3.361], [11.23, 5.335, 3.575], [9.085, 8.601, 4.306], [2.209, 8.138, 5.111], [13.259, 0.795, 13.362], [2.656, 4.895, 10.285], [13.301, 3.834, 4.906], [9.977, 8.589, 13.935], [7.301, 10.935, 1.395], [7.364, 4.872, 1.597], [1.642, 14.195, 8.134], [0.263, 14.427, 0.87], [11.838, 7.361, 9.883], [1.833, 11.081, 8.592], [11.879, 3.201, 7.499], [9.75, 14.222, 11.919], [13.732, 0.867, 7.728], [10.625, 11.339, 14.671], [5.561, 13.674, 8.71], [10.691, 2.887, 10.351], [14.435, 10.313, 14.969], [1.48, 14.423, 10.905], [14.893, 4.833, 9.881], [8.99, 9.71, 10.954], [14.074, 6.413, 6.37], [5.701, 9.769, 13.792], [1.506, 9.293, 13.657], [11.571, 11.893, 12.15], [3.002, 7.654, 8.136], [6.48, 13.831, 4.514]]}}, "structure_relaxed_by_dft": {"cubic_cell_side_angstrom": 15.341, "positions_angstrom": {"Sb": [[9.156, 12.944, 9.225], [11.066, 0.144, 0.005], [14.493, 2.973, 0.553], [4.398, 14.162, 1.775], [10.555, 4.053, 0.48], [12.409, 10.956, 6.506], [7.178, 1.432, 0.644], [5.009, 7.976, 3.475], [3.255, 2.573, 0.383], [1.42, 11.99, 3.079], [7.288, 4.762, 7.464], [13.851, 6.812, 0.037], [6.042, 5.713, 14.657], [12.062, 0.55, 10.92], [7.23, 7.326, 10.934], [12.901, 14.32, 4.736]], "Se": [[14.517, 12.595, 5.763], [9.205, 5.694, 8.94], [5.008, 1.442, 2.271], [2.605, 14.355, 3.707], [2.322, 5.063, 4.617], [9.658, 2.148, 14.24], [11.259, 7.64, 1.161], [3.073, 11.669, 1.147], [0.793, 1.773, 2.318], [14.616, 5.175, 1.961]], "Te": [[11.007, 10.114, 2.916], [0.587, 8.727, 2.594], [8.723, 14.592, 2.134], [14.288, 13.155, 13.811], [6.703, 1.609, 5.229], [0.413, 12.202, 11.0], [9.172, 1.714, 3.821], [0.09, 1.223, 5.566], [0.292, 8.881, 11.22], [4.303, 13.988, 6.273], [10.581, 12.409, 4.733], [3.387, 2.419, 10.818], [6.638, 7.216, 6.064], [5.422, 3.032, 13.809], [2.881, 15.293, 14.714], [6.786, 14.393, 14.482], [1.12, 3.359, 13.678], [14.909, 2.382, 10.343], [13.078, 13.688, 1.978], [5.94, 5.001, 9.989], [8.015, 1.399, 11.139], [2.798, 4.91, 7.169], [11.233, 6.285, 7.341], [5.57, 9.146, 7.933], [13.586, 8.412, 4.376], [9.149, 4.535, 4.835], [4.355, 11.36, 9.856], [9.797, 15.165, 7.621], [3.386, 8.729, 1.065], [2.971, 5.885, 0.834], [5.738, 15.082, 11.974], [9.795, 9.248, 7.149], [6.215, 11.015, 4.137], [14.088, 8.832, 8.539], [13.204, 8.557, 12.53], [7.433, 1.276, 8.035], [7.135, 11.53, 11.974], [7.761, 11.18, 7.238], [7.427, 7.961, 1.767], [3.377, 1.641, 8.179], [2.989, 10.886, 5.306], [12.579, 4.754, 13.873], [8.49, 5.888, 13.086], [11.852, 1.977, 2.036], [11.969, 12.758, 8.708], [1.219, 6.258, 13.852], [4.69, 8.041, 12.089], [4.673, 5.062, 3.344], [11.482, 5.273, 3.552], [9.151, 8.523, 4.437], [2.159, 8.217, 5.024], [13.367, 0.747, 13.449], [2.633, 5.129, 10.315], [13.517, 3.91, 5.064], [10.135, 8.673, 14.4], [7.217, 10.926, 1.632], [7.377, 4.934, 1.696], [1.497, 14.92, 8.268], [0.262, 14.939, 0.858], [12.127, 7.471, 9.971], [1.83, 11.297, 8.701], [12.056, 3.329, 7.518], [9.725, 14.512, 11.936], [13.959, 1.074, 7.925], [10.756, 11.407, 15.049], [5.623, 13.771, 8.802], [10.746, 2.964, 10.483], [14.626, 10.534, 15.074], [1.753, 14.696, 11.064], [15.051, 5.071, 10.139], [9.493, 10.201, 11.331], [14.309, 6.586, 6.387], [5.812, 9.934, 13.802], [1.495, 9.489, 13.83], [11.622, 11.96, 12.456], [2.871, 7.639, 7.982], [6.546, 14.055, 4.527]]}}, "run_times": ["melt and quench on a learned NEP in LAMMPS, and an anneal on PET-MAD-S 1.6, 6 runs (97 to 103 atoms): 708 to 1,004 s each on 4 vCPUs (AMD EPYC, Intel Xeon).", "r²SCAN+rVV10 relaxation in VASP, 6 runs (97 to 103 atoms): 2,183 to 3,243 s each on 16 vCPUs (AMD EPYC, Intel Xeon).", "a step, with no result, 4 runs: 116 to 9,768 s each on 16 vCPUs (AMD EPYC).", "r²SCAN+rVV10 elastic constants in VASP, 6 runs (97 to 103 atoms): 1,267 to 1,815 s each on 16 vCPUs (AMD EPYC).", "HSE06 levels in VASP, 4 runs (97 to 103 atoms): 255 to 347 s each on 16 vCPUs (AMD EPYC).", "r²SCAN optical spectrum in VASP, 4 runs (97 to 103 atoms): 712 to 1,026 s each on 16 vCPUs (AMD EPYC)."]}